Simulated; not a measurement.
{"formula": "Ag4Mo2O9", "space_group": "P-1", "property": "magnetic moments under pressure", "method": {"name": "r²SCAN, from cells of slightly less and more volume with the shape and atoms relaxed, at 0 K", "program": "dft", "known_error": "In our tests of r²SCAN on three strongly magnetic metals, the net moment's fall with pressure was within 12% of the measured one in two of them, but three times too small in YFe₂, and in 29 crystals whose d ln m/d ln V was 1 or more, another meta-GGA found no magnetic order in half, and typically differed by a factor of two in the rest."}, "notes": ["The remaining notes are on the crystal's structure and ground state.", "Without a U, r²SCAN can turn an insulating oxide or halide with moments into a metal.", "r²SCAN can give a metal moments that are too large, or that the real one lacks, and can choose the wrong order."], "caution": "Some of these results are doubtful; see the notes after them.", "values": {"log_moment_slope_with_log_volume": null, "hydrostatic_bulk_modulus_GPa": null}, "structure": {"cell": {"a": 5.434, "b": 5.47, "c": 14.694, "alpha": 92.82, "beta": 90.2, "gamma": 115.41}, "sites": [["Ag", "2i", 0.1478, 0.3778, 0.2504], ["Ag", "2i", 0.1456, 0.3265, 0.5035], ["Ag", "2i", 0.1412, 0.3368, 0.7503], ["Ag", "2i", 0.1693, 0.3309, 0.0004], ["Mo", "2i", 0.4815, 0.9924, 0.1399], ["Mo", "2i", 0.4926, 0.0156, 0.3605], ["O", "2i", 0.1945, 0.7025, 0.0898], ["O", "2i", 0.214, 0.7358, 0.4043], ["O", "2i", 0.2275, 0.0215, 0.2497], ["O", "2i", 0.2098, 0.9866, 0.5919], ["O", "2i", 0.2257, 0.0192, 0.9082], ["O", "2i", 0.283, 0.7648, 0.7487], ["O", "2i", 0.4724, 0.2796, 0.0927], ["O", "2i", 0.4866, 0.3122, 0.4139], ["O", "2i", 0.5039, 0.7467, 0.2482]], "relaxed_in": "r²SCAN", "starting_structure": "a calculated one from the Alexandria database"}, "ground_state": {"method": "r²SCAN", "program": "dft", "energy_above_hull_meV_per_atom": 51, "magnetic_order": "ferromagnetic", "kind_of_order_is_decided_in_this_method": false}, "notes_on_the_results": {"notes": ["Under pressure the cell has a strain that costs next to nothing, so no slope is given.", "Its elastic constants didn't settle whether the structure is mechanically stable, and these results are for it with its symmetry kept.", "The remaining notes are on the crystal's structure and ground state.", "The magnetic order is undecided, since the lowest states are too close to rank with confidence.", "The ground state's Fermi level lies about 0.8 eV below a gap of about 1.2 eV, with 4 holes between them for every 30 atoms."]}, "run_times": {"this_property": ["r²SCAN relaxation in a fixed cell, 7 runs (30 atoms, 252 k-points, spin-polarised): from 3.8 min (5 steps) to 11 min (6 steps) on 16 vCPUs, summing to 47 min."]}}